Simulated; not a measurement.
{"series": "Ag in place of Si at the dislocations of Si", "what_changes": "the dislocation", "about": "These values are gathered from the members' own records, and the series may have further members that aren't given here. A pair of members is compared in the methods that have both. The methods disagree on it if two put it in opposite orders, each by more than any stated margin, and it's otherwise too close to tell if one is within that margin. Signs are counted likewise. A percentage is null where the mean size is within the margin. Agreement between methods doesn't show that they're right.", "quantities": [{"quantity": "the binding energy at the best place found, with the Fermi level at mid-gap unless a note says otherwise, in eV (positive for attraction)", "methods_and_checks": ["Plane-wave PAW DFT, on periodic arrays of dislocations 1 to 4 nm apart. r²SCAN relaxed the structures, and the other methods are single points. This kind of calculation missed its small check against measurements. In Si, r²SCAN binds neutral O 44% and neutral B 90% more strongly than measured, and neutral Au 53% more weakly, though measurements average over sites. A weaker check of sites, mostly against images of nitride alloys, passed with 9 of 10: in eight cases in GaN, AlN and diamond (four from one experiment) r²SCAN puts the solute on the observed side of the core, as its size alone would, and in GaN it picks the dislocation that gathers more Al, but not the one that gathers more Mg. Binding energies in other hosts, and the charge levels, are unchecked."], "members": [{"member": "30° Shockley partial", "note": "Its charge is −1 at the core and 0 in the perfect crystal.", "r²SCAN": 1.35, "HSE06": 1.41, "dielectric-dependent r²SCAN hybrid": 1.37}, {"member": "90° Shockley partial (double period)", "note": "Its charge is −1 at the core and 0 in the perfect crystal.", "r²SCAN": 1.32, "HSE06": 1.38, "dielectric-dependent r²SCAN hybrid": 1.34}, {"member": "90° Shockley partial (single period)", "r²SCAN": 1.58, "HSE06": 1.67, "dielectric-dependent r²SCAN hybrid": 1.61}, {"member": "Frank partial of interstitial type", "note": "Its charge is −1 at the core and 0 in the perfect crystal.", "r²SCAN": 2.25, "HSE06": 2.4, "dielectric-dependent r²SCAN hybrid": 2.31}, {"member": "Frank partial of vacancy type", "note": "Its charge is −1 at the core and 0 in the perfect crystal.", "r²SCAN": 2.47, "HSE06": 2.62, "dielectric-dependent r²SCAN hybrid": 2.53}, {"member": "perfect 60° dislocation (glide set)", "note": "Its charge is +1 at the core and 0 in the perfect crystal. In r²SCAN the clean cell would itself take up charge at that Fermi level, so the neutral line isn't the true reference there.", "r²SCAN": 1.66, "HSE06": 1.85, "dielectric-dependent r²SCAN hybrid": 1.7}, {"member": "Lomer edge dislocation", "note": "Its charge is −1 at the core and 0 in the perfect crystal. Its record lists doubts.", "r²SCAN": 1.34, "HSE06": 1.4, "dielectric-dependent r²SCAN hybrid": 1.35}, {"member": "perfect screw dislocation (glide set)", "r²SCAN": 1.62, "HSE06": 1.71, "dielectric-dependent r²SCAN hybrid": 1.64}], "agreement": {"margin": 0.03, "all methods": {"on_each_member's_sign": {"agree": 8, "disagree": 0}, "on_each_pair's_order": {"agree": 24, "disagree": 0, "too_close_to_tell": 4}}, "HSE06 against r²SCAN": {"on_each_member's_sign": {"agree": 8, "disagree": 0}, "on_each_pair's_order": {"agree": 25, "disagree": 0, "too_close_to_tell": 3}, "mean_difference": 0.106, "mean_absolute_difference_as_percent_of_the_mean_size": 6.3, "mean_absolute_difference_in_changes_between_members_as_percent_of_their_mean_size": 12.0}, "dielectric-dependent r²SCAN hybrid against r²SCAN": {"on_each_member's_sign": {"agree": 8, "disagree": 0}, "on_each_pair's_order": {"agree": 24, "disagree": 0, "too_close_to_tell": 4}, "mean_difference": 0.0325, "mean_absolute_difference_as_percent_of_the_mean_size": 1.9, "mean_absolute_difference_in_changes_between_members_as_percent_of_their_mean_size": 4.6}}}]}